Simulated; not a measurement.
{"formula": "PbC12N4H10Cl2", "space_group": "P-1", "property": "Bader charges", "method": {"name": "r²SCAN+rVV10, with Bader's analysis of the density", "program": "our DFT code", "known_error": "In our tests on over 100 crystals, our DFT code's and VASP's mean charges of an element differed by 0.01 e in the median, and by about 0.3 e at most, in perchlorates, where our DFT code's match a calculation with all the electrons."}, "notes": ["Sites are numbered by element in the order of the structure's list, and are given only where an element's atoms differ by 0.05 e or more.", "A Bader charge is not an oxidation state: in a salt it's usually smaller, and in an alloy it also counts how the atoms share the space.", "Our own script averages the atoms' charges, and gives any maximum of the density on a bond between two like atoms of a non-metal or metalloid to those atoms.", "The values leave out spin–orbit coupling.", "The remaining notes are on the crystal's structure and ground state.", "Without spin–orbit coupling, the gap in r²SCAN+rVV10 of a halide of Tl or Pb is typically about 10% too narrow."], "structure": {"cell": {"a": 4.014, "b": 8.847, "c": 10.913, "alpha": 110.56, "beta": 94.69, "gamma": 90.06}, "sites": [["Pb", "1a", 0, 0, 0], ["C", "2i", 0.0352, 0.4098, 0.803], ["C", "2i", 0.0889, 0.3062, 0.8722], ["C", "2i", 0.1731, 0.6421, 0.3138], ["C", "2i", 0.243, 0.5303, 0.383], ["C", "2i", 0.2426, 0.8948, 0.2823], ["C", "2i", 0.312, 0.7992, 0.3574], ["N", "2i", 0.0476, 0.8429, 0.1688], ["N", "2i", 0.4836, 0.5612, 0.4743], ["H", "2i", 0.0927, 0.4183, 0.3524], ["H", "2i", 0.1519, 0.5298, 0.8387], ["H", "2i", 0.2478, 0.3424, 0.964], ["H", "2i", 0.3485, 0.0167, 0.3112], ["H", "2i", 0.475, 0.8431, 0.4476], ["Cl", "2i", 0.4677, 0.7859, 0.8453]], "relaxed_in": "r²SCAN+rVV10", "starting_structure": "a measured one from the Crystallography Open Database"}, "values": {"mean_charges_e": {"Pb": 1.32, "C": 0.29, "N": -1.08, "H": 0.1, "Cl": -0.7}, "charges_of_unlike_sites_e": {"C1": -0.03, "C2": 0.53, "C3": 0.0, "C4": 0.71, "C5": 0.53, "C6": -0.02, "N1": -1.33, "N2": -0.82}, "mean_basin_volumes_Å3": {"Pb": 23.6, "C": 10.3, "N": 15.7, "H": 6.6, "Cl": 33.8}}, "ground_state": {"method": "r²SCAN+rVV10", "program": "our DFT code", "energy_above_hull_meV_per_atom": 258, "magnetic_order": "none"}, "notes_on_the_results": {"notes": ["The basins leave out 5% of the cell, where the density is under 0.001 electrons per bohr³."]}, "run_times": {"this_property": ["Our DFT code, r²SCAN+rVV10 single point with Bader charges (29 atoms, 120 k-points): 26 s on 16 vCPUs (AMD EPYC)."]}}